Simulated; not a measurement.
{"formula": "Ba3Zn6Si4TeO20", "space_group": "C2/m", "property": "phonon spectrum", "method": {"name": "harmonic phonons by finite displacements in r²SCAN", "program": "Our DFT code for the forces and phonopy 4.13 for the interpolation, with our own scripts for the force constants and sums", "known_error": "In our tests of r²SCAN, 11 of 136 crystals with a measured structure had an imaginary mode, and in 7 crystals whose lowest mode was at 20i to 73i cm⁻¹, VASP's lay within 9 cm⁻¹ of it."}, "notes": ["The LO–TO splitting is from Born charges and ε∞ found by perturbation theory in our DFT code with r²SCAN.", "The optical frequencies at Γ are without the shift of the longitudinal modes.", "The zone's boundary is listed only where a wave doubles the cell.", "A negative frequency is an imaginary one.", "Wavevectors q are in the reciprocal axes of the conventional cell.", "The values leave out spin–orbit coupling.", "The remaining notes are on the crystal's structure and ground state.", "The gap in r²SCAN is typically 20 to 30% too narrow, by our tests."], "caution": "Some of these results are doubtful; see the notes after them.", "values": {"has_imaginary_modes": true, "most_imaginary_frequency_cm-1": -19, "most_imaginary_at": "q = (4/5, 0, 1/5)", "highest_frequency_cm-1": 1060, "optical_frequencies_at_gamma_cm-1": [45, 56, 71, 74, 74, 76, 86, 93, 96, 102, 104, 105, 112, 121, 122, 124, 126, 130, 130, 137, 138, 150, 153, 155, 160, 163, 169, 174, 179, 187, 188, 189, 202, 205, 210, 229, 233, 239, 247, 263, 279, 280, 282, 282, 289, 297, 300, 304, 308, 309, 338, 347, 358, 358, 386, 392, 403, 415, 427, 429, 439, 458, 463, 471, 481, 483, 485, 501, 512, 520, 530, 546, 558, 561, 562, 563, 584, 639, 644, 653, 657, 667, 693, 733, 737, 850, 857, 901, 906, 906, 911, 931, 935, 938, 949, 971, 992, 1005, 1010], "highest_longitudinal_frequency_at_gamma_cm-1": 1060, "frequencies_at_zone_boundary_cm-1": {"q = (1, 0, 0)": [14, 14, 53, 57, 60, 63, 64, 72, 80, 86, 86, 92, 96, 96, 117, 120, 120, 123, 125, 126, 128, 129, 133, 141, 146, 149, 161, 161, 161, 165, 169, 179, 185, 185, 208, 210, 217, 224, 225, 231, 247, 247, 257, 274, 280, 284, 285, 295, 295, 300, 306, 308, 318, 342, 343, 353, 374, 390, 397, 404, 415, 429, 434, 436, 457, 472, 475, 478, 480, 488, 508, 508, 520, 534, 540, 559, 564, 568, 577, 581, 632, 652, 653, 660, 691, 694, 737, 737, 843, 870, 899, 902, 915, 916, 930, 938, 939, 954, 974, 987, 992, 1059], "q = (1, 0, 1/2)": [30, 44, 64, 65, 76, 78, 82, 87, 88, 94, 98, 100, 107, 112, 112, 114, 117, 118, 122, 130, 132, 132, 136, 140, 145, 148, 157, 158, 161, 168, 168, 173, 177, 182, 185, 199, 210, 222, 229, 236, 237, 240, 250, 252, 261, 279, 281, 294, 297, 298, 300, 311, 317, 345, 345, 350, 357, 380, 389, 400, 420, 429, 440, 440, 455, 473, 481, 484, 484, 494, 501, 516, 534, 536, 545, 557, 563, 566, 570, 600, 632, 646, 647, 658, 679, 680, 734, 749, 838, 844, 900, 902, 909, 913, 954, 961, 962, 962, 982, 995, 1002, 1019], "q = (1/2, 1/2, 0)": [32, 44, 48, 51, 55, 71, 73, 76, 79, 81, 88, 93, 95, 103, 109, 117, 119, 120, 124, 129, 131, 135, 136, 140, 144, 147, 161, 162, 163, 169, 173, 174, 180, 189, 196, 200, 218, 220, 226, 244, 247, 254, 258, 270, 274, 282, 287, 290, 295, 300, 306, 310, 316, 340, 344, 358, 363, 386, 401, 403, 420, 426, 432, 441, 464, 470, 474, 476, 487, 499, 508, 515, 516, 523, 546, 560, 562, 566, 572, 580, 637, 649, 652, 673, 676, 692, 735, 737, 856, 870, 904, 904, 908, 913, 931, 937, 944, 949, 977, 978, 1020, 1034], "q = (0, 0, 1/2)": [33, 54, 61, 67, 67, 72, 76, 90, 98, 101, 103, 104, 104, 107, 110, 115, 118, 119, 123, 124, 126, 127, 133, 150, 151, 153, 156, 159, 160, 166, 166, 171, 179, 181, 188, 192, 213, 226, 231, 236, 237, 243, 250, 251, 261, 276, 282, 294, 296, 299, 302, 307, 320, 343, 344, 351, 356, 380, 388, 401, 426, 427, 435, 442, 454, 475, 482, 483, 483, 490, 500, 518, 532, 535, 550, 554, 564, 567, 576, 592, 637, 642, 647, 656, 680, 682, 732, 749, 839, 844, 900, 902, 907, 916, 949, 954, 971, 972, 990, 997, 997, 1007], "q = (1/2, 1/2, 1/2)": [33, 59, 61, 64, 69, 76, 82, 88, 88, 95, 101, 101, 103, 110, 115, 117, 119, 122, 127, 127, 132, 133, 137, 140, 145, 148, 150, 160, 166, 168, 171, 173, 176, 179, 182, 188, 218, 226, 230, 231, 239, 240, 248, 253, 261, 281, 284, 289, 297, 298, 302, 304, 321, 345, 345, 354, 354, 382, 388, 399, 422, 429, 433, 439, 467, 470, 481, 483, 485, 488, 501, 530, 534, 534, 536, 554, 558, 573, 581, 588, 635, 644, 648, 657, 680, 680, 732, 749, 839, 846, 900, 902, 907, 914, 956, 958, 960, 966, 992, 992, 1006, 1008]}, "dispersion_cm-1": {"(ζ, 0, 0)": {"ζ = 0": [0, 0, 0, 45, 56, 71, 74, 74, 75, 87, 94, 96, 102, 104, 105, 112, 121, "…", 949, 971, 993, 1010, 1058], "ζ = 1/2*": [23, 32, 33, 51, 59, 65, 65, 75, 77, 82, 87, 94, 97, 103, 104, "…", 952, 972, 990, 1002, 1059], "ζ = 1": [14, 14, 53, 57, 60, 63, 64, 72, 80, 86, 86, 92, 96, 96, 117, "…", 954, 974, 987, 992, 1059]}, "(0, ζ, 0)": {"ζ = 0": [0, 0, 0, 46, 56, 71, 74, 75, 83, 86, 93, 98, 102, 104, 112, 116, 121, "…", 954, 971, 993, 1005, 1020], "ζ = 1/2*": [37, 40, 42, 52, 64, 68, 70, 71, 77, 82, 88, 95, 96, 102, 115, "…", 955, 976, 983, 1001, 1038], "ζ = 1": [14, 14, 53, 57, 60, 63, 64, 72, 80, 86, 86, 92, 96, 96, 117, "…", 954, 974, 987, 992, 1059]}, "(0, 0, ζ)": {"ζ = 0": [0, 0, 0, 45, 56, 72, 74, 74, 75, 91, 93, 96, 102, 105, 105, 112, 121, "…", 971, 993, 997, 1005, 1010], "ζ = 1/4*": [37, 49, 49, 61, 67, 72, 74, 78, 84, 90, 94, 101, 108, 111, 112, "…", 977, 983, 999, 1005, 1006], "ζ = 1/2": [33, 54, 61, 67, 67, 72, 76, 90, 98, 101, 103, 104, 104, 107, 110, "…", 972, 990, 997, 997, 1007]}}, "density_of_states": {"bin_width_cm-1": 100, "percent_of_modes": [12, 23, 14, 9, 11, 10, 6, 2, 2, 10, 2], "percent_imaginary": "<0.1"}, "mean_frequency_cm-1": null, "zero_point_energy_meV_per_atom": null, "vibrational_entropy_J_per_K_mol_atoms": null, "isochoric_heat_capacity_J_per_K_mol_atoms": null}, "structure": {"cell": {"a": 15.968, "b": 11.499, "c": 5.139, "beta": 107.24}, "sites": [["Ba", "2a", 0, 0, 0], ["Ba", "4i", 0.2873, 0, 0.2514], ["Zn", "4h", 0, 0.3444, 0.5], ["Zn", "8j", 0.1435, 0.2798, 0.1717], ["Si", "8j", 0.1498, 0.131, 0.6575], ["Te", "2b", 0, 0.5, 0], ["O", "4i", 0.1101, 0, 0.5346], ["O", "4i", 0.4298, 0, 0.633], ["O", "8j", 0.0707, 0.3818, 0.8931], ["O", "8j", 0.09, 0.2258, 0.4488], ["O", "8j", 0.141, 0.1362, 0.9639], ["O", "8j", 0.2493, 0.3657, 0.3406]], "relaxed_in": "r²SCAN", "starting_structure": "a calculated one from the Materials Project"}, "ground_state": {"method": "r²SCAN", "program": "our DFT code", "energy_above_hull_meV_per_atom": 0, "magnetic_order": "none"}, "notes_on_the_results": {"notes": ["The force constants are from frozen waves at 6 distinct wavevectors, on a superlattice that is at least 10 Å across. One more wave was calculated, where the interpolation was imaginary.", "There are imaginary modes at 1 of the 7 wavevectors that were calculated. The lowest calculated mode is 19i cm⁻¹ at q = (4/5, 0, 1/5). It has 49% of its kinetic energy on Ba, 33% on O and 12% on Zn. So the crystal would probably distort at 0 K, unless zero-point motion prevents it. Heat can make such a structure stable, which harmonic phonons can't show.", "The sums over the modes don't count as values, since they need every mode to be real. With every imaginary mode taken as a real one of the same size, the sums over the zone give a mean frequency of 393 cm⁻¹, a zero-point energy of 73.2 meV per atom, and at 298 K an entropy of 20.9 and a heat capacity of 18.2 J/(K·mol of atoms). The lowest gap in the spectrum runs from 321 to 338 cm⁻¹.", "The dispersion's lines are in the reciprocal axes of the conventional cell, and run from Γ up to the wave that doubles the primitive cell. A point with * is interpolated, which is least sure for the lowest branches, and can make a real mode imaginary. At ζ = 0 the longitudinal modes have their shift for that direction. Here the interpolation may well make the lowest modes too soft. Only the lowest and the highest modes are listed, and … stands for the rest."]}, "run_times": {"this_property": ["Our DFT code, r²SCAN single point, 280 runs: from 14 s (34 atoms, 50 k-points) to 3.3 min (170 atoms, 10 k-points) on 16 vCPUs, summing to 4.3 h.", "Our DFT code, r²SCAN DFPT permittivity and Born charges with their ground state (34 atoms, 24 k-points, further k-points of its own for the field's response): 42 s on 16 vCPUs (AMD EPYC).", "phonopy, phonon spectrum and thermal properties from given force constants (34 atoms): 12 s on 4 vCPUs (AMD EPYC).", "phonopy, phonon density of states from given force constants (34 atoms): 5 s on 4 vCPUs (AMD EPYC).", "phonopy, phonon dispersion from given force constants (34 atoms): 2 s on 4 vCPUs (AMD EPYC).", "Together these used 69 vCPU-hours."]}}